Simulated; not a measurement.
{"material": "amorphous Lu₀.₇Zr₀.₃O₁.₆₅ on monolayer MoSe₂", "family": "amorphous insulators on monolayer channels", "design": {"channel": "MoSe2", "host": "Lu", "guest": "Zr", "share": 0.3, "nitrogen": 0}, "what": "one cell of amorphous Lu₀.₇Zr₀.₃O₁.₆₅", "formula": "Lu26Zr11O61", "method": "Quenched from the melt with the learned potential PET-MAD, which also gave the vibrations, and relaxed with its cell in r²SCAN (our DFT code). The gap with vibrations is from one snapshot, so its difference from the gap at rest is noisy. A gap is at Γ. It passes over one filled level for every 20 anions, and up to as many empty ones that are spread over fewer than ten atoms. The optical permittivity is from r²SCAN in VASP.", "check_against_measurements": {"summary": "This method failed its check, against 20 barriers for holes by photoemission on MoS₂ and WS₂ of one or more layers. A change of insulator was 1.31 eV off (root mean square), where 0.5 was allowed and predicting no change gives 1.28. The values were 1.0 eV off, and the worst, one each of TiO₂ and ZnO, 2.5 eV. Three changes of channel on silica were 0.95 eV off, against 0.57. Six conduction edges by internal photoemission were from 0.4 eV too low to 1.4 eV too high. These figures are from before hydrogen was tethered to the anions in the melt. The channel's gap, which the barrier for electrons subtracts, is unchecked, as are the density, the permittivity and the bonds.", "properties": {}}, "caveats": ["By our own rule, a cell is partly crystallised if its cations' strongest Bragg peak is over half a perfect crystal's. Glassy ones have 0.15 to 0.4 of it, and some lie between.", "The hybrid's gaps of these glasses can miss those of real films by about 2 eV either way. Silica's is 9.9 eV against a measured 8.9 (Afanas'ev and Stesmans, 2000)."], "quench_ps": 13.8, "partly_crystallised": false, "density_g_cm3": 8.066, "optical_permittivity_zz": 3.849, "gap_ev": {"r2scan": 4.25, "hse06": 5.362, "dielectric_dependent_pbe0": 6.196, "dielectric_dependent_pbe0_with_vibrations": 5.789}, "cations": {"Lu": {"anions_around": 6.423, "median_bond_angstrom": 2.246}, "Zr": {"anions_around": 5.909, "median_bond_angstrom": 2.106}}, "largest_force_left_ev_angstrom": 0.047, "structure_from_learned_potential": {"lattice_angstrom": [[11.036, 0.0, 0.0], [0.0, 11.036, 0.0], [0.0, 0.0, 11.036]], "sites_fractional": [["O", 0.6462, 0.3207, 0.2403], ["O", 0.3609, 0.0269, 0.3045], ["O", 0.3515, 0.459, 0.7611], ["O", 0.4727, 0.7303, 0.3975], ["Lu", 0.06, 0.9862, 0.7133], ["Zr", 0.4186, 0.0969, 0.1535], ["O", 0.157, 0.4481, 0.2632], ["Lu", 0.5044, 0.5462, 0.4848], ["Lu", 0.8656, 0.7578, 0.1791], ["O", 0.914, 0.3837, 0.3371], ["O", 0.3396, 0.2322, 0.47], ["Lu", 0.9828, 0.2256, 0.5136], ["O", 0.2137, 0.9631, 0.8374], ["O", 0.9401, 0.8411, 0.8195], ["O", 0.4486, 0.5048, 0.2838], ["Lu", 0.7933, 0.648, 0.4912], ["Zr", 0.7373, 0.3719, 0.3943], ["O", 0.3982, 0.207, 0.7105], ["Lu", 0.7328, 0.3428, 0.6853], ["Zr", 0.7255, 0.216, 0.1005], ["O", 0.0049, 0.1007, 0.8658], ["O", 0.1548, 0.1327, 0.6015], ["Lu", 0.2078, 0.652, 0.6018], ["O", 0.6314, 0.0132, 0.4493], ["Zr", 0.5073, 0.4076, 0.136], ["Lu", 0.3069, 0.8269, 0.3345], ["Zr", 0.5653, 0.0369, 0.8472], ["O", 0.5809, 0.359, 0.5215], ["Lu", 0.9824, 0.2959, 0.8931], ["O", 0.7113, 0.0948, 0.9639], ["O", 0.6229, 0.343, 0.9979], ["O", 0.3921, 0.2684, 0.2043], ["O", 0.9337, 0.9118, 0.0897], ["Lu", 0.8698, 0.9882, 0.9321], ["Lu", 0.3086, 0.3826, 0.3471], ["Lu", 0.4749, 0.6224, 0.7853], ["Zr", 0.7464, 0.7663, 0.7467], ["O", 0.941, 0.0193, 0.5635], ["Lu", 0.5423, 0.8445, 0.5319], ["O", 0.6399, 0.1786, 0.723], ["O", 0.8347, 0.1236, 0.2262], ["Zr", 0.2333, 0.0812, 0.437], ["Lu", 0.2541, 0.3218, 0.6439], ["Lu", 0.9658, 0.4867, 0.678], ["Lu", 0.02, 0.8273, 0.4571], ["O", 0.1228, 0.7402, 0.0085], ["O", 0.7577, 0.8338, 0.5671], ["O", 0.6873, 0.8175, 0.2247], ["O", 0.1793, 0.3056, 0.8357], ["O", 0.5263, 0.9853, 0.6672], ["O", 0.1772, 0.6965, 0.4116], ["O", 0.93, 0.2829, 0.6952], ["O", 0.6145, 0.6667, 0.6177], ["O", 0.0958, 0.1791, 0.3497], ["O", 0.8389, 0.4208, 0.8429], ["Lu", 0.5069, 0.1707, 0.5594], ["Lu", 0.0292, 0.3399, 0.1713], ["O", 0.3879, 0.7827, 0.1638], ["O", 0.6075, 0.5593, 0.0886], ["Zr", 0.723, 0.9883, 0.2921], ["O", 0.9941, 0.6432, 0.5576], ["O", 0.6396, 0.6889, 0.8736], ["O", 0.8893, 0.9132, 0.3267], ["O", 0.4538, 0.8949, 0.8726], ["Zr", 0.7182, 0.5261, 0.9355], ["O", 0.6025, 0.4616, 0.7929], ["O", 0.5999, 0.0705, 0.1778], ["O", 0.8706, 0.3079, 0.0578], ["O", 0.0869, 0.1789, 0.084], ["O", 0.4479, 0.145, 0.9542], ["O", 0.1121, 0.5805, 0.7815], ["O", 0.3549, 0.947, 0.5099], ["O", 0.1494, 0.8429, 0.6194], ["O", 0.8131, 0.467, 0.5537], ["O", 0.3188, 0.4905, 0.5145], ["O", 0.7799, 0.2189, 0.5035], ["Lu", 0.4741, 0.3201, 0.8517], ["Lu", 0.0484, 0.5332, 0.3933], ["O", 0.9207, 0.6719, 0.3393], ["O", 0.3826, 0.7304, 0.6507], ["O", 0.1386, 0.9369, 0.3464], ["O", 0.0891, 0.4017, 0.5448], ["Lu", 0.2997, 0.8255, 0.9947], ["O", 0.7323, 0.9469, 0.7902], ["Lu", 0.7571, 0.0375, 0.6042], ["Lu", 0.5419, 0.6865, 0.22], ["Zr", 0.9995, 0.6841, 0.9025], ["Lu", 0.3366, 0.9115, 0.7014], ["O", 0.8586, 0.64, 0.0168], ["O", 0.6735, 0.5536, 0.3737], ["O", 0.3775, 0.4062, 0.0021], ["O", 0.0765, 0.4491, 0.0021], ["Lu", 0.2079, 0.1258, 0.9388], ["O", 0.3372, 0.646, 0.9169], ["O", 0.2784, 0.0077, 0.0754], ["Zr", 0.2344, 0.4889, 0.9134], ["Lu", 0.0203, 0.0383, 0.2179], ["O", 0.8552, 0.6302, 0.7617]]}, "structure_after_r2scan": {"lattice_angstrom": [[11.054, -0.132, 0.06], [-0.132, 10.839, 0.183], [0.06, 0.183, 11.223]], "sites_fractional": [["O", 0.6456, 0.3203, 0.241], ["O", 0.3617, 0.0137, 0.3071], ["O", 0.3604, 0.4597, 0.7476], ["O", 0.4594, 0.7376, 0.3885], ["Lu", 0.0641, 0.9903, 0.712], ["Zr", 0.4175, 0.091, 0.1542], ["O", 0.1387, 0.4513, 0.2581], ["Lu", 0.4944, 0.5365, 0.472], ["Lu", 0.8664, 0.75, 0.1803], ["O", 0.9071, 0.3691, 0.3616], ["O", 0.3359, 0.2371, 0.4661], ["Lu", 0.9766, 0.2305, 0.5162], ["O", 0.2145, 0.9623, 0.8397], ["O", 0.9506, 0.8367, 0.8246], ["O", 0.4413, 0.5019, 0.2727], ["Lu", 0.7806, 0.6447, 0.4888], ["Zr", 0.7238, 0.3673, 0.3991], ["O", 0.3795, 0.1929, 0.7124], ["Lu", 0.7347, 0.3374, 0.6934], ["Zr", 0.7286, 0.2214, 0.1031], ["O", 0.0156, 0.1024, 0.8659], ["O", 0.1476, 0.1416, 0.5954], ["Lu", 0.2141, 0.6684, 0.6], ["O", 0.6425, 0.9925, 0.4416], ["Zr", 0.5048, 0.405, 0.1277], ["Lu", 0.2986, 0.82, 0.3098], ["Zr", 0.5836, 0.036, 0.8569], ["O", 0.5723, 0.3541, 0.5166], ["Lu", 0.984, 0.2985, 0.9066], ["O", 0.727, 0.0922, 0.9737], ["O", 0.6222, 0.3393, 0.0004], ["O", 0.3847, 0.2628, 0.2001], ["O", 0.9403, 0.9106, 0.0959], ["Lu", 0.8831, 0.9852, 0.9364], ["Lu", 0.2945, 0.3797, 0.3346], ["Lu", 0.4875, 0.6269, 0.7723], ["Zr", 0.7835, 0.773, 0.7559], ["O", 0.9406, 0.0124, 0.5639], ["Lu", 0.5338, 0.8375, 0.532], ["O", 0.614, 0.1933, 0.7489], ["O", 0.8445, 0.1295, 0.2263], ["Zr", 0.2342, 0.0772, 0.4431], ["Lu", 0.2501, 0.3251, 0.6366], ["Lu", 0.967, 0.4903, 0.6803], ["Lu", 0.0117, 0.8343, 0.4635], ["O", 0.1237, 0.7416, 0.0186], ["O", 0.7631, 0.8208, 0.5806], ["O", 0.6905, 0.8141, 0.2175], ["O", 0.1806, 0.3091, 0.8356], ["O", 0.5527, 0.984, 0.6708], ["O", 0.1698, 0.6996, 0.4118], ["O", 0.9295, 0.2825, 0.6966], ["O", 0.5928, 0.6513, 0.5926], ["O", 0.0983, 0.1863, 0.3443], ["O", 0.8289, 0.3998, 0.8501], ["Lu", 0.495, 0.1638, 0.5671], ["Lu", 0.0119, 0.3166, 0.2051], ["O", 0.3888, 0.7773, 0.151], ["O", 0.6016, 0.5634, 0.0783], ["Zr", 0.7268, 0.9843, 0.2859], ["O", 0.9806, 0.6532, 0.5622], ["O", 0.6519, 0.6969, 0.8586], ["O", 0.8909, 0.911, 0.3275], ["O", 0.4583, 0.9005, 0.8761], ["Zr", 0.7233, 0.5253, 0.9316], ["O", 0.6056, 0.4638, 0.7952], ["O", 0.6008, 0.0725, 0.1796], ["O", 0.8726, 0.329, 0.0713], ["O", 0.0788, 0.1853, 0.0788], ["O", 0.4542, 0.1394, 0.9603], ["O", 0.1244, 0.5908, 0.7644], ["O", 0.3756, 0.9938, 0.5293], ["O", 0.1582, 0.8623, 0.606], ["O", 0.8055, 0.4684, 0.5598], ["O", 0.3081, 0.4911, 0.5024], ["O", 0.767, 0.2133, 0.5197], ["Lu", 0.4752, 0.3122, 0.8463], ["Lu", 0.0468, 0.5379, 0.3979], ["O", 0.9132, 0.6645, 0.3412], ["O", 0.3843, 0.7521, 0.6519], ["O", 0.1393, 0.9393, 0.3486], ["O", 0.084, 0.4059, 0.5466], ["Lu", 0.3002, 0.8239, 0.9873], ["O", 0.7504, 0.956, 0.7921], ["Lu", 0.7539, 0.0271, 0.5989], ["Lu", 0.5413, 0.6834, 0.2149], ["Zr", 0.012, 0.658, 0.9197], ["Lu", 0.3503, 0.9349, 0.712], ["O", 0.8588, 0.635, 0.0266], ["O", 0.6676, 0.5497, 0.3654], ["O", 0.3786, 0.4051, 0.9932], ["O", 0.07, 0.4793, 0.9664], ["Lu", 0.2067, 0.1263, 0.9405], ["O", 0.3415, 0.6508, 0.8998], ["O", 0.2685, 0.004, 0.0825], ["Zr", 0.2445, 0.4891, 0.8944], ["Lu", 0.0275, 0.0324, 0.2166], ["O", 0.8629, 0.6146, 0.7925]]}, "run_times": ["r²SCAN and HSE06 on the channel in our DFT code, 2 runs (3 to 12 atoms): 10 to 58 s each on 16 vCPUs (AMD EPYC).", "melt, quench and vibrations of the glass with PET-MAD, 6 runs (98 atoms): 1,719 to 1,880 s each on 4 vCPUs (AMD EPYC).", "r²SCAN relaxation of the glass in our DFT code, 6 runs (98 atoms): 248 to 1,108 s each on 16 vCPUs (AMD EPYC, Intel Xeon).", "levels of the glass in our DFT code, once with HSE06 and twice with dielectric-dependent PBE0, 6 runs (98 atoms): 368 to 1,515 s each on 16 vCPUs (AMD EPYC, Intel Xeon).", "melt and quench of the film with PET-MAD, 16 runs (126 atoms): 690 to 2,438 s each on 4 vCPUs (AMD EPYC, Intel Xeon).", "relaxation of the sheet on the film with PET-MAD and D3, 16 runs (162 atoms): 338 to 727 s each on 4 vCPUs (AMD EPYC).", "r²SCAN+rVV10 relaxation of the stack in our DFT code, 16 runs (162 atoms): 112 to 568 s each on 16 vCPUs (AMD EPYC, Intel Xeon)."]}